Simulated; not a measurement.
{"material": "amorphous Si₄₄H₃₈B₁₈ at 1.761 g/cm³", "nominal_atomic_percent": {"B": 18.0, "H": 38.0, "Si": 44.0}, "how_its_cells_were_made": "Learned potentials (NEPs) cooled 6 melts of about 138 atoms (starting temperature 2200 to 2400 K) at 5.1 to 84 K/ps, at the stated density. Of several coolings of each, the amorphous one of lowest energy was annealed by the learned potential PET-MAD. The amorphous ones were 6 from NEP89. VASP, in r²SCAN+rVV10 without spin, then relaxed each glass's atoms at 0 K. Springs hindered gas molecules from forming while it was hot. The density is an input. So fast a quench leaves far more dangling bonds than a real film has, and the composition may really crystallise or unmix.", "caution": "Some of these results are doubtful; see the notes after them.", "cell": "Number 2 of 5. One cell's values scatter about the glass's.", "atoms_in_the_cell": {"B": 24, "H": 50, "Si": 59}, "structure": {"method": "A learned potential's quench, last relaxed in r²SCAN+rVV10 by our DFT code.", "cubic_cell_side_angstrom": 12.286, "positions_angstrom": {"B": [[10.67, 5.64, 9.82], [8.43, 9.43, 9.51], [1.94, 8.79, 0.84], [4.06, 10.34, 3.79], [3.52, 11.29, 5.05], [6.94, 6.43, 7.26], [5.97, 5.53, 4.7], [1.91, 11.91, 5.42], [7.64, 4.84, 6.96], [7.42, 6.01, 5.62], [1.35, 3.89, 4.05], [4.55, 5.72, 5.73], [0.5, 7.19, 5.93], [7.04, 4.31, 5.38], [5.89, 6.84, 5.86], [5.21, 6.27, 7.36], [6.29, 4.99, 8.09], [6.26, 3.59, 0.61], [6.37, 3.63, 6.86], [5.29, 4.07, 5.43], [0.09, 8.99, 9.82], [3.83, 5.56, 11.53], [2.65, 11.74, 3.68], [9.92, 2.73, 4.75]], "H": [[10.52, 5.33, 6.62], [8.71, 4.53, 7.38], [2.03, 7.79, 1.52], [6.21, 2.44, 0.97], [2.19, 4.76, 3.94], [8.82, 6.71, 0.62], [3.17, 8.14, 6.65], [4.36, 11.86, 5.67], [7.63, 7.58, 2.32], [2.11, 0.69, 5.96], [10.23, 4.53, 9.93], [0.18, 10.99, 7.6], [3.49, 6.06, 5.33], [3.54, 9.49, 3.13], [7.57, 6.99, 10.97], [1.37, 6.6, 5.31], [6.61, 2.51, 7.18], [9.15, 8.71, 8.86], [8.85, 9.7, 0.09], [11.62, 3.84, 11.94], [0.57, 8.74, 3.54], [5.2, 7.34, 2.38], [3.51, 2.56, 2.08], [7.65, 8.64, 6.28], [7.53, 7.25, 7.9], [2.93, 0.55, 3.29], [6.22, 4.44, 1.47], [3.76, 9.97, 5.06], [6.44, 4.87, 9.27], [8.86, 0.14, 5.82], [9.95, 3.89, 5.1], [1.94, 11.08, 2.98], [1.46, 9.76, 1.37], [9.54, 6.0, 3.65], [1.72, 2.76, 3.77], [4.71, 3.24, 4.79], [5.89, 5.69, 3.53], [8.27, 4.07, 2.8], [6.55, 0.85, 5.09], [5.41, 1.57, 3.11], [4.46, 7.01, 7.99], [9.03, 2.1, 5.32], [9.96, 6.54, 9.5], [8.34, 6.57, 5.12], [11.43, 8.51, 9.26], [5.63, 7.96, 5.52], [8.57, 4.96, 11.43], [4.1, 5.87, 0.38], [0.6, 9.96, 9.35], [4.99, 1.21, 7.0]], "Si": [[6.11, 10.14, 3.67], [7.11, 8.34, 10.55], [0.84, 3.55, 6.0], [9.44, 2.14, 0.65], [0.48, 4.6, 0.57], [9.06, 11.02, 6.28], [11.71, 6.29, 11.61], [11.68, 0.42, 2.64], [11.83, 8.12, 4.43], [11.44, 1.87, 5.83], [0.8, 8.18, 11.58], [10.84, 1.39, 8.07], [0.87, 1.03, 0.9], [10.17, 9.53, 0.8], [1.54, 7.52, 9.24], [3.58, 9.15, 11.99], [10.66, 10.24, 4.68], [7.5, 11.72, 2.55], [6.51, 11.63, 0.37], [1.72, 8.34, 7.0], [10.63, 11.42, 8.1], [8.01, 3.67, 11.89], [2.46, 4.01, 11.74], [2.56, 3.09, 7.67], [3.5, 7.3, 10.54], [8.66, 0.68, 8.91], [4.02, 1.29, 8.12], [6.82, 9.82, 5.97], [1.65, 10.69, 7.0], [5.03, 4.01, 11.43], [5.95, 9.34, 0.11], [11.98, 5.58, 6.76], [5.32, 10.13, 7.89], [6.33, 8.3, 2.22], [5.11, 1.99, 10.12], [3.13, 11.17, 10.84], [11.54, 2.24, 11.98], [4.51, 0.53, 11.89], [5.22, 8.1, 9.17], [7.45, 2.09, 10.23], [10.86, 6.4, 3.07], [8.44, 0.31, 11.59], [11.63, 10.28, 11.35], [0.03, 1.6, 9.91], [10.19, 7.19, 0.95], [10.53, 2.46, 2.81], [1.47, 3.49, 9.68], [0.94, 12.02, 11.23], [7.56, 10.84, 8.37], [9.88, 11.07, 2.58], [4.48, 4.37, 7.27], [3.04, 2.04, 0.78], [9.65, 10.84, 10.23], [12.28, 12.09, 4.81], [8.02, 3.25, 4.03], [12.07, 4.33, 2.83], [3.36, 11.37, 8.51], [0.3, 5.48, 9.18], [6.76, 1.33, 3.68]]}}, "density": {"method": "It's an input.", "g_per_cm3": 1.76}, "pressure": {"method": "The static pressure at that density, in r²SCAN+rVV10 by our DFT code.", "known_error": "It was within 1.5 GPa of VASP's in 19 films. It depends on the quench, and isn't a prediction of a deposited film's stress.", "gpa": -0.9}, "thermal_conductivity": {"method": "Calculated by the harmonic theory of Allen and Feldman, in r²SCAN+rVV10 without spin, by our plane-wave PAW DFT code. That relaxed the cell's atoms again at its volume, to 0.003 eV/Å, and found its force constants by perturbation theory, at 500 eV and the k-point (¼, ¼, ¼). They were interpolated to 4×4×4 wavevectors, with the long-ranged forces of the Born charges. A mode's diffusivity sums its couplings to the others by the heat flux, and we gave that sum's delta function a Gaussian's standard deviation of 1.3 meV, which is four spacings of the lower half of the modes. The modes have Bose–Einstein statistics, and the structure is frozen at every temperature. Anharmonicity, the long free paths of sound waves, any electrons' heat and a film's interfaces are left out.", "known_error": "It failed its check, and can read far too low. For 17 films of silicon nitride, silicon and carbon at room temperature, it gave a median 0.7 of the measured value, and 0.4 to 1.0 for eight in ten. It told them apart no better than one constant does. Hydrogenated silicon came out at a third of the measured value, and a bulk diamond-like carbon at under a tenth. Three carbon films read 0.8 to 1.5 at room temperature, and 0.4 to 0.9 at 100 K.", "at_300_k_w_per_m_k": 0.458, "along_x_y_and_z_at_300_k_w_per_m_k": [0.455, 0.468, 0.451], "by_temperature_w_per_m_k": {"100 K": 0.296, "150 K": 0.371, "200 K": 0.414, "250 K": 0.44, "300 K": 0.458, "400 K": 0.479, "500 K": 0.49, "600 K": 0.496}}, "dielectric_response": {"method": "Perturbation theory in r²SCAN+rVV10 by our DFT code, on a shifted 2×2×2 mesh, with the ions' part from the harmonic modes at Γ. One soft mode can dominate that part in a cell.", "known_error": "These weren't checked against measurements, and defect levels in a quenched cell's gap can inflate them. In 16 cells the electronic constant was a median 7% above that of a method in VASP, and the static one 11%.", "electronic_dielectric_constant": 10.1, "static_dielectric_constant": 16.9, "mean_born_charges_e": {"B": -0.42, "H": -0.43, "Si": 0.54}}, "notes_on_the_results": {"caution": ["Some or all of this glass's cells have partly unmixed, into domains about as wide as a cell. So the values can depend on the cell's size, and needn't be a uniform glass's."], "remarks": ["At this density 1 of the 6 melts ended with a large hole, or with no network that runs through the cell in all three directions, and is left out."]}, "run_times": ["r²SCAN+rVV10 relaxation, perturbation theory with a field and Allen–Feldman sums in our DFT code (133 atoms): 2,079 s on 16 vCPUs (AMD EPYC)."]}